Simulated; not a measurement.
{"formula": "LaPd4Zn6", "space_group": "P-6m2", "property": "relaxed structure and formation energy", "method": {"name": "r²SCAN", "program": "dft", "known_error": "On alloys and other crystals with few anions or none in our tests, it missed measured formation enthalpies by 0.05 eV per atom and volumes by 1.5% on average. Its competing phases and elements may have used any of our builds. Put on one zero, their energies agreed within 0.13 meV per atom in nine of ten, but about one magnetic run in fifty ended in another state."}, "notes": ["A learned potential took the relaxation's first steps, and DFT finished it. No distortion of lower symmetry was looked for, except any that an order of spins or orbitals brings, so the crystal may be unstable against one.", "The hull is built from a list of measured and predicted phases of these elements, in the same method. Most of those were relaxed by a learned potential and then loosely by DFT, which in a few left the potential's cell as it was.", "In our tests the cohesive energies of 22 transition metals missed by 0.4 eV per atom on average, and a compound carries its elements' errors in proportion.", "The states at the Fermi level are averaged over about 0.1 eV.", "A label such as Pd1 counts that element's sites, in the structure's order.", "The formation energy is relative to double hcp La, fcc Pd (ferromagnetic in r²SCAN, unlike the real metal; the moments lower that metal by about 10 meV per Pd atom) and hcp Zn.", "Our list of phases has no other structure of this formula, so none was compared."], "values": {"formation_energy_eV_per_atom": -0.508, "energy_above_hull_meV_per_atom": 82, "cohesive_energy_eV_per_atom": 3.16, "band_gap_eV": 0.0, "states_at_fermi_level_per_eV_per_atom": 0.34, "unenhanced_sommerfeld_coefficient_mJ_per_K2_per_mol_of_atoms": 0.8, "density_g_per_cm3": 8.58, "volume_Å3_per_atom": 16.84, "magnetic_order": "none", "dimensions_of_bonding": 3, "is_polar": false, "nearest_neighbours_Å": {"Pd–Zn": 2.55, "La–Pd": 3.25}, "neighbours": {"La": "6 Pd at 3.25 Å and 12 Zn (6 at 3.29 and 6 at 3.64 Å)", "Pd1": "9 Zn (3 at 2.55 and 6 at 2.60 Å)", "Pd2": "6 Zn (2 at 2.55 and 4 at 2.62 Å), 2 Pd at 2.86 Å and 2 La at 3.25 Å", "Zn1": "5 Pd (1 at 2.55 and 4 at 2.62 Å), 6 Zn (2 at 2.80 and 4 at 3.03 Å) and 2 La at 3.64 Å", "Zn2": "4 Pd (2 at 2.55 and 2 at 2.60 Å), 6 Zn (2 at 2.77 and 4 at 3.03 Å) and 2 La at 3.29 Å"}, "lowest_mixture_of_other_formulas": [{"formula": "LaPd2Zn4", "space_group": "P4_2/mnm", "share_of_atoms": 0.636, "formation_energy_eV_per_atom": -0.586, "structure_is_from": "Alexandria"}, {"formula": "PdZn", "space_group": "P4/mmm", "share_of_atoms": 0.364, "formation_energy_eV_per_atom": -0.596, "structure_is_from": "the Materials Project"}], "energy_above_that_mixture_meV_per_atom": 82}, "structure": {"cell": {"a": 7.227, "c": 4.095}, "sites": [["La", "1a", 0, 0, 0], ["Pd", "1c", "1/3", "2/3", 0], ["Pd", "3k", 0.7986, 0.2014, 0.5], ["Zn", "3j", 0.5373, 0.4627, 0], ["Zn", "3k", 0.2055, 0.7945, 0.5]], "relaxed_in": "r²SCAN", "before_relaxation": {"source": "a calculated one from the Alexandria database", "space_group": "P-6m2", "cell": {"a": 7.289, "c": 4.153}, "sites": [["La", "1a", 0, 0, 0], ["Pd", "1c", "1/3", "2/3", 0], ["Pd", "3k", 0.7989, 0.2011, 0.5], ["Zn", "3j", 0.5368, 0.4632, 0], ["Zn", "3k", 0.2047, 0.7953, 0.5]]}}, "notes_on_the_results": {"notes": ["No lower state came from starting with parallel spins."]}, "run_times": {"relaxation_and_ground_state": ["The learned potential PET-MAD, first guess at the structure, which DFT may not use (11 atoms): 16 s on 4 vCPUs (AMD EPYC).", "r²SCAN single point, 5 runs (11 atoms): from 14 s (225 k-points, light settings) to 37 s (588 k-points) on 4 vCPUs (Intel Xeon), summing to 2.2 min.", "r²SCAN relaxation (11 atoms, 225 k-points, 5 steps): 34 s on 4 vCPUs (Intel Xeon).", "r²SCAN relaxation (11 atoms, 588 k-points, 5 steps): 19 s on 16 vCPUs (Intel Xeon).", "r²SCAN single point with band energies (11 atoms, 360 k-points, bands at 120 k-points): 10 s on 16 vCPUs (AMD EPYC).", "Together these used 20 vCPU-minutes."]}}